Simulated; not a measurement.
{"formula": "Ba3GaO5", "space_group": "I4/mcm", "property": "a calculation that gave no result", "of": {"calculation": "the Raman spectrum"}, "method": {"name": "the Raman spectrum, for the crystal as relaxed in r²SCAN", "program": "dft"}, "notes": ["The remaining notes are on the crystal's structure and ground state.", "r²SCAN can give a metal moments that are too large, or that the real one lacks, and can choose the wrong order."], "caution": "The crystal's structure or ground state is in some doubt; see the notes after the results.", "structure": {"cell": {"a": 7.233, "c": 11.838}, "sites": [["Ba", "4a", 0, 0, 0.25], ["Ba", "8h", 0.1745, 0.6745, 0], ["Ga", "4b", 0, 0.5, 0.25], ["O", "4c", 0, 0, 0], ["O", "16l", 0.1401, 0.6401, 0.3489]], "relaxed_in": "r²SCAN", "starting_structure": "a calculated one from the Alexandria database"}, "ground_state": {"method": "r²SCAN", "program": "dft", "energy_above_hull_meV_per_atom": 57, "magnetic_order": "ferromagnetic"}, "notes_on_the_results": {"notes": ["The electrons, or their response, did not reach self-consistency.", "The remaining notes are on the crystal's structure and ground state.", "The crystal's carriers and moments are those of holes in its anions' p bands. A functional without exact exchange spreads such holes too far, and so can a hybrid on the same symmetric structure. A real crystal would probably trap them, on single anions or in bonds between two, and not be a magnetic metal."]}, "run_times": {"this_calculation": ["r²SCAN finite-difference Γ-point phonons with their ground state, with its SCF unconverged, 2 runs (18 atoms, 7×7×7 k-mesh, spin-polarised): 42 to 70 min each on 16 vCPUs (AMD EPYC)."]}}